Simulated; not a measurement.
{"formula": "K3YBi2S6", "space_group": "C2/m", "property": "effective masses", "method": {"name": "r²SCAN+rVV10 without spin–orbit coupling or phonons, as the bare bands' conductivity masses, averaged over each edge's carriers at 300 K", "program": "The DFT code and BoltzTraP2 26.3.1", "known_error": "Without spin–orbit coupling, masses in compounds of Tl, Pb, Bi, Po or At can be far off, and in our tests on two lead chalcogenides were about four times the measured ones or more."}, "notes": ["A carrier's mass is the harmonic mean over directions.", "The distance to the next band is the least at one k-point, among the states within 0.1 eV of the edge.", "Spin–orbit coupling on its heavy atoms can change the masses markedly.", "Values are capped at 50 mₑ. A heavier mass is only rough, and the interpolation's noise can make it far too light.", "Coordinates of k are in the reciprocal axes of the conventional cell.", "The remaining notes are on the crystal's structure and ground state.", "Without spin–orbit coupling, the gap in r²SCAN+rVV10 of a compound of Pb, Bi or Po can be far wider than the real one, as it is in PbTe and Bi₂Te₃.", "With spin–orbit coupling a gap in r²SCAN+rVV10 is usually too narrow, so it needn't be nearer the real one than the gap without."], "structure": {"cell": {"a": 7.083, "b": 12.266, "c": 7.658, "beta": 107.96}, "sites": [["K", "2a", 0, 0, 0], ["K", "4g", 0, 0.3305, 0], ["Y", "2d", 0, 0.5, 0.5], ["Bi", "4h", 0, 0.1663, 0.5], ["S", "4i", 0.2446, 0, 0.7107], ["S", "8j", 0.2328, 0.3371, 0.7097]], "relaxed_in": "r²SCAN+rVV10", "starting_structure": "a calculated one from the Alexandria database"}, "values": {"electron_mass_mₑ": 0.63, "electron_masses_by_direction_mₑ": {"along a": 0.42, "along b": 0.43, "normal to the ab plane": 15}, "electron_density_of_states_mass_mₑ": 1.1, "effective_density_of_conduction_states_at_300_K_per_cm3": 3e+19, "conduction_bottom_at": "zone-boundary point k = (0, 0, 0.5)", "distance_to_the_next_conduction_band_eV": 0.96, "hole_mass_mₑ": 1.1, "hole_masses_by_direction_mₑ": {"along b": 0.7, "along a": 0.73, "normal to the ab plane": "over 50"}, "hole_density_of_states_mass_mₑ": 7.3, "effective_density_of_valence_states_at_300_K_per_cm3": 5e+20, "valence_top_at": "zone-boundary point k = (0.5, 0.5, −0.5)", "distance_to_the_next_valence_band_eV": 0.18}, "ground_state": {"method": "r²SCAN+rVV10", "program": "dft", "energy_above_hull_meV_per_atom": 0, "magnetic_order": "none"}, "notes_on_the_results": {"notes": ["Holes, whose edge lies at the zone-boundary point k = (0.5, 0.5, −0.5): 0.70 mₑ along b, 0.73 along a and 160 normal to the ab plane, with a harmonic mean of 1.07. Their density-of-states mass, with all bands and valleys, is 7.31 mₑ. At the edge's own wavevector, the next band lies 0.83 eV lower. Among the states within 0.1 eV of the edge, that vertical distance falls to about 0.18 eV."]}, "run_times": {"this_property": ["r²SCAN+rVV10 single point with band energies, 6 runs (12 atoms, 30 k-points): from 6 s (bands at 161 k-points) to 29 s (bands at 290 k-points) on 16 vCPUs, summing to 1.7 min.", "r²SCAN+rVV10 single point with band energies (12 atoms, 30 k-points, bands at 1 k-point): 9 s on 4 vCPUs (Intel Xeon).", "BoltzTraP2, band interpolation and Boltzmann transport (12 atoms, 3 bands, 725 irreducible k-points): 26 s on 4 vCPUs (AMD EPYC).", "Together these used 30 vCPU-minutes."]}}